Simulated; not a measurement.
{"formula": "LaSiF7", "space_group": "P2_1/m", "property": "electronic permittivity and Born charges", "method": {"name": "HSE06 perturbation theory, with the ions held, on the structure from r²SCAN", "program": "dft", "known_error": "In our tests of HSE06 on 19 crystals without moments, the electronic permittivity was typically 2% from the measured one, and at worst 35% too low."}, "notes": ["The indices and the reflectance, at normal incidence, hold well below the gap and above the vibrations, and the polarisability is by Clausius and Mossotti's relation. A single permittivity is a mean over directions, and the single index and the reflectance follow from the mean electronic permittivity. The principal indices are listed lowest first, and the birefringence is their spread.", "Tensors have x along a and y in the plane of a and b, and a Born tensor is that of the atom at its site's listed position, with a row for each direction of the field. An element's sites are numbered in the structure's order.", "The structure's stability wasn't tested in HSE06.", "The remaining notes are on the crystal's structure and ground state.", "The gap of a halide in r²SCAN is typically 25 to 35% too narrow, by our tests."], "values": {"electronic_permittivity": 2.11, "refractive_index": 1.45, "principal_refractive_indices": [1.447, 1.453, 1.462], "birefringence": 0.015, "reflectance_below_the_gap": 0.034, "electronic_polarisability_Å3_per_formula_unit": 7.8, "electronic_permittivity_tensor": [[2.13, 0, 0.01], [0, 2.09, 0], [0.01, 0, 2.12]], "born_charges_e": [{"site": "La", "mean": 3.96, "tensor": [[4.12, 0, 0.11], [0, 3.77, 0], [0.09, 0, 4.01]]}, {"site": "Si", "mean": 3.91, "tensor": [[4.04, 0, -0.14], [0, 3.79, 0], [-0.06, 0, 3.92]]}, {"site": "F1", "mean": -1.17, "tensor": [[-0.69, 0, -0.01], [0, -0.66, 0], [0.04, 0, -2.15]]}, {"site": "F2", "mean": -1.06, "tensor": [[-0.92, 0, 0.43], [0, -0.67, 0], [0.31, 0, -1.57]]}, {"site": "F3", "mean": -1.23, "tensor": [[-0.93, 0, -0.37], [0, -1.52, 0], [-0.36, 0, -1.25]]}, {"site": "F4", "mean": -1.08, "tensor": [[-1.33, -0.55, 0.15], [-0.58, -1.17, 0.08], [0.18, 0.11, -0.75]]}, {"site": "F5", "mean": -1.13, "tensor": [[-1.47, 0.62, -0.16], [0.61, -1.18, 0.12], [-0.19, 0.14, -0.73]]}]}, "structure": {"cell": {"a": 6.22, "b": 4.983, "c": 7.948, "beta": 101.75}, "sites": [["La", "2e", 0.1689, 0.25, 0.1838], ["Si", "2e", 0.3025, 0.25, 0.7155], ["F", "2e", 0.2628, 0.25, 0.4991], ["F", "2e", 0.343, 0.25, 0.9341], ["F", "2e", 0.8862, 0.25, 0.9368], ["F", "4f", 0.108, 0.0121, 0.7067], ["F", "4f", 0.498, 0.0136, 0.7255]], "relaxed_in": "r²SCAN", "starting_structure": "a guess, made by putting other elements into another crystal's structure, and relaxing or resizing it with learned potentials"}, "ground_state": {"method": "r²SCAN", "program": "dft", "energy_above_hull_meV_per_atom": 0, "magnetic_order": "none"}, "run_times": {"this_property": ["HSE06 single point (18 atoms, 12 k-points): 11 s on 16 vCPUs (AMD EPYC).", "HSE06 DFPT permittivity and Born charges with their ground state (18 atoms, 12 k-points, further k-points of its own for the field's response): 55 s on 16 vCPUs (AMD EPYC).", "Together these used 18 vCPU-minutes."]}}